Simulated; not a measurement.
{"formula": "LuNi2B2C", "space_group": "I4/mmm", "property": "the elastic constants, and the bulk, shear and Young's moduli", "method": {"name": "small strains, starting from the crystal as relaxed in PBE+D3", "program": "our DFT code", "run_in": "PBE+D3", "as_run": ["Our DFT code strained the relaxed crystal, in PBE+D3."], "in_general": "The cell is strained slightly along each independent direction, its atoms are relaxed, and the elastic constants are read from the stresses, in the ground state's own method and magnetic order. The moduli are Hill's means for a dense polycrystal at 0 K. They say how a perfect crystal gives at first, and nothing of when it yields or breaks. Our DFT code, VASP or ABINIT gives the forces and stresses, and our own scripts fit the constants to them. Outside our DFT code they also relax the atoms, and they correct VASP's stress for its cutoff."}, "notes": ["Our DFT code strained the relaxed crystal, in PBE+D3."], "structure": {"cell": {"a": 3.438, "c": 10.473}, "sites": [["Lu", "2a", 0, 0, 0], ["Ni", "4d", 0, 0.5, 0.25], ["B", "4e", 0, 0, 0.3583], ["C", "2b", 0, 0, 0.5]], "relaxed_in": "PBE+D3", "starting_structure": "a calculated one from the Materials Project"}, "values": {"bulk_modulus_in_GPa": 202, "shear_modulus_in_GPa": 79, "Young's_modulus_in_GPa": 210}, "notes_on_the_results": {"notes": ["Elastic constants in GPa (atoms relaxed under strains of about 2%, x along a and y in the plane of a and b): C₁₁ = 292, C₁₂ = 173, C₁₃ = 141, C₃₃ = 325, C₄₄ = 58.6, C₆₆ = 154.", "A polycrystal, by Hill's mean: bulk modulus 202 GPa, shear modulus 79.0 GPa, Young's modulus 210 GPa, Poisson's ratio 0.33."]}, "run_times": {"this_calculation": ["Our DFT code, PBE+D3 relaxation in a fixed cell for the elastic constants, 4 runs (6 atoms, 20×20×20 k-mesh): from 34 s (4 steps) to 3.0 min (5 steps) on 16 vCPUs, summing to 8.2 min."]}}